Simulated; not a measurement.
{"formula": "Cd4Te3Se", "space_group": "P-43m", "property": "point defect", "of": {"defect": "Li on Cd's site"}, "method": {"name": "HSE06 supercell at one k-point, with the atoms held where r²SCAN+rVV10 left them after a search in PBEsol, and corrected for its size", "program": "VASP 6.6.1, with our DFT code for the band gap and the permittivities, and pydefect 0.10.1 for the correction", "known_error": "Only two deep acceptors' levels were checked, which were 0.06 and 0.13 eV deeper than measured."}, "notes": ["Charges from +1 to −1 were calculated, in a supercell of 48 atoms whose images lie 11.1 Å apart. There, at one mean-value k-point, away from Γ, VASP relaxed six defect structures with PBEsol, and then, with r²SCAN+rVV10, the best at each charge that the defect held. A relaxation stops, often at its first step in the second functional, once it is predicted to gain under 4 meV more in the first or 8 meV in the second, and that gain is counted. One that runs out of steps may have up to 50 meV left. The size correction (after Kumagai and Oba) uses a static permittivity of 10.5.", "Only the nearest neighbours are listed, so longer bonds may be left out.", "A shallow level's depth isn't the hybrid's own, since the model takes its mass and permittivity from the study in r²SCAN.", "The remaining notes are on the crystal's structure and ground state.", "Without spin–orbit coupling, a narrow gap in r²SCAN+rVV10 of a compound of Sb, Te, Hg or Tl can be too wide as well as too narrow.", "With spin–orbit coupling a gap in r²SCAN+rVV10 is usually too narrow, so it needn't be nearer the real one than the gap without."], "caution": "Some of these results are doubtful; see the notes after them.", "structure": {"cell": {"a": 6.414}, "sites": [["Cd", "4e", 0.2409, 0.2409, 0.2409], ["Te", "3c", 0, 0.5, 0.5], ["Se", "1a", 0, 0, 0]], "relaxed_in": "r²SCAN+rVV10", "starting_structure": "an ordered model of a disordered alloy, made by putting other elements into a structure from the Materials Project or the Crystallography Open Database and relaxing it with the learned potential PET-OMat"}, "values": {"host_band_gap_eV": 1.44, "stable_charges": [0, -1], "transition_levels": [{"charges": "0/-1", "above_valence_band_eV": 0.08, "below_conduction_band_eV": 1.36, "kind": "shallow acceptor"}]}, "ground_state": {"method": "r²SCAN+rVV10", "program": "our DFT code", "energy_above_hull_meV_per_atom": 11, "magnetic_order": "none"}, "notes_on_the_results": {"notes": ["VASP then ran HSE06 on three of the defect's structures and on the perfect cell, with the atoms held. Those are the states that were stable in r²SCAN or might become so, and the hybrid hasn't tested any other charge. The valence-band top is the perfect cell's highest level, moved by r²SCAN's step from its k-point to the true top, and the gap of 1.4 eV is HSE06's by our DFT code. These values leave out spin–orbit coupling, which narrows the ground state's gap by 0.23 eV.", "As the Fermi level rises through the gap, the defect's charge goes from 0 to −1. (0/−1) is shallow: no deeper state of its hole was found, and a hydrogen-like model with a calculated band mass of 0.62 free-electron masses binds it by roughly 0.077 eV. No positive state was found to be stable in the gap.", "Counting from the valence-band top, the study from r²SCAN+rVV10's energies, in the same gap, has (0/−1) shallow, about 0.077 eV from the valence-band top by a hydrogen-like model.", "At a charge of −1, it has 1 Se at 2.54 Å and 3 Te at 2.74 Å, where Cd had 1 Se at 2.68 Å and 3 Te at 2.81 Å.", "These further numbers aren't settled. Another state at a charge of 0 isn't counted, since a carrier has a wide orbital, which in so small a cell gains too much by exchange with itself. If it is counted, then by HSE06's own states, at 0 and −1, (0/−1) lies 0.09 eV inside the valence band. The energy of so spread a hole depends on the cell. At its one k-point, the perfect crystal's highest filled level lies 0.41 eV below the valence-band top, and the hole gains up to 0.08 eV by exchange with itself.", "Another form of this crystal is 3 meV per atom lower, so this one may be unstable to a distortion that this supercell can't hold."]}, "run_times": {"this_property": ["Our DFT code, r²SCAN single point, 2 runs (8 atoms): 7 s (32 k-points) and 11 s (128 k-points) on 4 vCPUs (AMD EPYC).", "Our DFT code, r²SCAN single point with band energies, 3 runs (8 atoms): from 4 s (32 k-points, bands at 2 k-points) to 10 s (5×5×5 k-mesh, bands at 4 k-points) on 4 vCPUs (AMD EPYC), summing to 21 s.", "Our DFT code, HSE06 single point (8 atoms, 54 k-points): 25 s on 16 vCPUs (AMD EPYC).", "Our DFT code, r²SCAN DFPT Γ-point phonons, permittivity and Born charges with their ground state (8 atoms, 5×5×5 k-mesh, 7×7×7 k-mesh for the density and further k-points of its own for the field's response): 68 s on 16 vCPUs (AMD EPYC).", "pydefect, finite-size charge corrections, 13 runs: 2 to 3 s each on 4 vCPUs (AMD EPYC), summing to 28 s.", "Its runs, timed or not, include those on the perfect crystal, and the semilocal search for the defect's structures."]}}